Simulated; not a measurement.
{"formula": "CsSbSe2", "space_group": "P2_1/c", "property": "an insulator's quasiparticle gap, as photoemission measures it", "method": {"name": "G₀W₀, starting from the crystal as relaxed in r²SCAN+rVV10", "program": "dft", "settings": {"start": "PBE"}, "as_run": ["G₀W₀ from PBE, by the DFT code, on the structure that r²SCAN+rVV10 relaxed in the DFT code, with the screening's full dependence on frequency and without spin–orbit coupling or phonons."], "by_quantity": ["band gap, least direct gap: G₀W₀ from PBE"], "in_general": "One step of many-body perturbation theory corrects a starting functional's band edges for screened exchange and correlation. Excitons, phonons and spin–orbit coupling, which usually lower absorption edges, are left out. Started from r²SCAN it averaged 0.1 eV above 24 simple solids' measured gaps, and started from HSE06 0.3, scattering by 0.2. From r²SCAN, shallow filled d levels left gaps too narrow, by 1.4 eV in CuCl and 0.5 in ZnO, probably partly because our basis is incomplete. The DFT code calculates the quasiparticle levels. Our own scripts extrapolate them in plane waves and k-points, interpolate the corrections onto the crystal's denser bands, and for heavy atoms may estimate spin–orbit coupling from its effect in r²SCAN.", "caveats": ["One step of GW depends on its start. From PBE it usually leaves gaps too narrow, most with shallow filled d levels, or where it more than doubles PBE's gap."]}, "notes": ["G₀W₀ from PBE, by the DFT code, on the structure that r²SCAN+rVV10 relaxed in the DFT code, with the screening's full dependence on frequency and without spin–orbit coupling or phonons."], "caution": "Some of these results are doubtful; see the notes after them.", "structure": {"cell": {"a": 7.569, "b": 10.193, "c": 7.477, "beta": 102.74}, "sites": [["Cs", "4e", 0.1655, 0.5614, 0.2881], ["Sb", "4e", 0.4096, 0.1692, 0.369], ["Se", "4e", 0.1725, 0.2477, 0.5453], ["Se", "4e", 0.3233, 0.5699, 0.7964]], "relaxed_in": "r²SCAN+rVV10", "starting_structure": "a measured one from the Crystallography Open Database"}, "values": {"band_gap_by_G₀W₀_from_PBE_in_eV": 2.18, "least_direct_gap_by_G₀W₀_from_PBE_in_eV": 2.42, "excess_of_the_least_direct_gap_over_the_band_gap_by_G₀W₀_from_PBE_in_eV": 0.24}, "notes_on_the_results": {"notes": ["Band gap by G₀W₀: 2.18 eV, indirect, from a point near k = (0.01, 0, 0.37) to the zone-boundary point k = (0.5, 0, 0). The least direct gap is 2.42 eV, at the zone-boundary point k = (0.5, 0, 0). Here k is in the reciprocal axes of the conventional cell.", "In PBE, G₀W₀'s two edge states lie 1.23 eV apart. With bare exact exchange in place of PBE's exchange and correlation they would lie 6.9 eV apart, so screening takes back 4.7 eV. The quasiparticles' weights Z are 0.74 at the top and 0.77 at the bottom.", "Convergence: 8 k-points, with the screening and the empty bands cut off at 100 eV, give an unconverged 2.08 eV. Extrapolating the mesh, from 4 and 8 points, changes that by +0.03 eV. Extrapolating the basis, by runs with harder PAW files and cutoffs of up to 260 eV on a coarser mesh, and by a remainder that is fitted to higher cutoffs in small cells, changes it by +0.06 eV. An edge lies between the mesh's points, where the correction is interpolated. The numerical error is about ±0.06 eV, mostly from the basis.", "Spin–orbit coupling narrows r²SCAN's gap by 0.02 eV."], "on_the_method": {"caveats": ["An edge lies between the mesh's points, where the correction is interpolated. The numerical error is about ±0.06 eV, mostly from the basis."], "uncertainty_of_the_calculation": {"band gap": "0.06 eV"}}}, "run_times": {"this_calculation": ["G₀W₀@PBE quasiparticle energies with their ground state, 3 runs (16 atoms): from 3.5 min (2 k-points, 1,390 bands, 100 eV screening cutoff) to 22 min (2 k-points, 1,499 bands, 105 eV screening cutoff) on 4 vCPUs (AMD EPYC), summing to 36 min.", "G₀W₀@PBE quasiparticle energies with their ground state, 2 runs (16 atoms): 7.3 min (8 k-points, 1,390 bands, 100 eV screening cutoff) and 12 min (2 k-points, 2,832 bands, 165 eV screening cutoff) on 16 vCPUs.", "G₀W₀@PBE quasiparticle energies with their ground state (16 atoms, 2 k-points, 5,481 bands, 260 eV screening cutoff): 17 min on 60 vCPUs (AMD EPYC).", "r²SCAN+rVV10 single point with band energies (16 atoms, 16 k-points, bands at 2 k-points): 9 s on 4 vCPUs (AMD EPYC).", "r²SCAN single point (16 atoms, 16 k-points): 9 s on 4 vCPUs (AMD EPYC).", "r²SCAN single point (16 atoms, 72 k-points): 17 s on 16 vCPUs (Intel Xeon).", "r²SCAN single point with band energies, 2 runs (16 atoms, 16 k-points): 11 s (bands at 28 k-points) and 14 s (bands at 71 k-points) on 16 vCPUs (AMD EPYC).", "r²SCAN single point with band energies (16 atoms, 16 k-points, bands at 1 k-point): 9 s on 4 vCPUs (AMD EPYC).", "r²SCAN+SOC single point with band energies (16 atoms, 16 k-points, with a search for the band edges over many further k-points): 23 s on 16 vCPUs (AMD EPYC).", "Together these used 25 vCPU-hours."]}}